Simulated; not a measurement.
{"formula": "WMo3Se4S4", "space_group": "P3m1", "property": "Bader charges", "method": {"name": "r²SCAN+rVV10, with Bader's analysis of the density", "program": "our DFT code", "known_error": "In our tests on over 100 crystals, our DFT code's and VASP's mean charges of an element differed by 0.01 e in the median, and by about 0.3 e at most, in perchlorates, where our DFT code's match a calculation with all the electrons."}, "notes": ["Sites are numbered by element in the order of the structure's list, and are given only where an element's atoms differ by 0.05 e or more.", "A Bader charge is not an oxidation state: in a salt it's usually smaller, and in an alloy it also counts how the atoms share the space.", "Our own script averages the atoms' charges, and gives any maximum of the density on a bond between two like atoms of a non-metal or metalloid to those atoms.", "The values leave out spin–orbit coupling.", "The remaining notes are on the crystal's structure and ground state.", "With spin–orbit coupling a gap in r²SCAN+rVV10 is usually too narrow, so it needn't be nearer the real one than the gap without."], "caution": "The crystal's structure or ground state is in some doubt; see the notes after the results.", "values": {"mean_charges_e": {"W": 1.15, "Mo": 1.23, "Se": -0.54, "S": -0.67}, "charges_of_unlike_sites_e": {"Mo1": 1.33, "Mo2": 1.33, "Mo3": 1.03, "Se1": -0.51, "Se2": -0.52, "Se3": -0.56, "Se4": -0.57}, "mean_basin_volumes_Å3": {"W": 13.9, "Mo": 13.0, "Se": 23.2, "S": 21.6}}, "structure": {"cell": {"a": 3.236, "c": 25.564}, "sites": [["W", "1a", 0, 0, 0], ["Mo", "1a", 0, 0, 0.4912], ["Mo", "1b", "1/3", "2/3", 0.25], ["Mo", "1b", "1/3", "2/3", 0.7409], ["Se", "1a", 0, 0, 0.6751], ["Se", "1a", 0, 0, 0.8067], ["Se", "1b", "1/3", "2/3", 0.0661], ["Se", "1b", "1/3", "2/3", 0.9339], ["S", "1a", 0, 0, 0.1899], ["S", "1a", 0, 0, 0.31], ["S", "1b", "1/3", "2/3", 0.4311], ["S", "1b", "1/3", "2/3", 0.5513]], "relaxed_in": "r²SCAN+rVV10", "starting_structure": "a calculated one from the Alexandria database"}, "ground_state": {"method": "r²SCAN+rVV10", "program": "our DFT code", "energy_above_hull_meV_per_atom": 29, "magnetic_order": "none"}, "notes_on_the_results": {"notes": ["The remaining notes are on the crystal's structure and ground state.", "The crystal's relaxation moved far from the starting structure.", "Another structure of this formula, one from the Materials Project in space group P3m1 too but with its atoms arranged differently, lies 15 meV per atom below the crystal.", "At its size, the gap in r²SCAN+rVV10 is typically 20 to 40% too narrow, by our tests, and can be under half the real one."]}, "run_times": {"this_property": ["Our DFT code, r²SCAN+rVV10 single point with Bader charges (12 atoms, 225 k-points): 46 s on 4 vCPUs (AMD EPYC)."]}}